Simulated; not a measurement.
{"formula": "GdYF6", "space_group": "P-6", "property": "magnetic ground state among collinear orders", "method": {"name": "r²SCAN", "program": "dft", "known_error": "On compounds whose moments are Gd's in our tests, it told rightly whether a magnet has a net moment or is an antiferromagnet in 74 of 88, and gave a net moment to 14 of the 68 antiferromagnets. Its competing phases and elements may have used any of our builds. Put on one zero, their energies agreed within 0.13 meV per atom in nine of ten, but about one magnetic run in fifty ended in another state."}, "notes": ["The moments are spins alone, and a site's is that within a sphere whose radius is about 0.4 of its atom's shortest bond.", "The gap of a halide in r²SCAN is typically 25 to 35% too narrow, by our tests."], "caution": "Some of these results are doubtful; see the notes after them.", "values": {"magnetic_order": "ferromagnetic", "kind_of_order_is_decided_in_this_method": false, "net_moment_μB_per_formula_unit": 7.0, "magnetisation_T": 0.74, "site_moments_μB": {"Gd": 6.88}, "list_of_orders": [{"order": "spins opposed in all of the Gd–Gd pairs at 3.62 Å and none at 5.92 Å", "energy_meV_per_magnetic_atom": -0.1}, {"order": "spins opposed in all of the Gd–Gd pairs at 3.62 Å and 2/3 at 5.92 Å", "energy_meV_per_magnetic_atom": -0.1}, {"order": "spins opposed in half of the Gd–Gd pairs at 3.62 Å and 2/3 at 5.92 Å", "energy_meV_per_magnetic_atom": -0.1}, {"order": "spins opposed in half of the Gd–Gd pairs at 3.62 Å and none at 5.92 Å", "energy_meV_per_magnetic_atom": -0.1}, {"order": "parallel spins", "energy_meV_per_magnetic_atom": 0}]}, "structure": {"cell": {"a": 5.922, "c": 3.618}, "sites": [["Gd", "1a", 0, 0, 0], ["Y", "1d", "1/3", "2/3", 0.5], ["F", "3j", 0.0738, 0.4232, 0], ["F", "3k", 0.2621, 0.2523, 0.5]], "relaxed_in": "r²SCAN", "starting_structure": "a calculated one from the Open Quantum Materials Database"}, "ground_state": {"method": "r²SCAN", "program": "dft", "energy_above_hull_meV_per_atom": 21}, "notes_on_the_results": {"notes": ["By their coarse meshes of k-points, the list's energies can be several meV off.", "The lowest orders that were compared lie within 1 meV per magnetic atom of each other, so in this method the crystal would order only below about 10 K, if at all, unless other pairs of spins couple more strongly.", "The magnetic order is undecided, since the lowest states are too close to rank with confidence. One of them has opposed spins and no net moment, and the values are for another.", "No state is clearly lower than this one, of those found from six collinear starts. The list's distances and energies, per Gd, are from rougher runs with fewer k-points, on the structure relaxed from parallel spins. With the full k-points, and relaxed only where that promised a gain, the best other state lies 0.1 meV per Gd lower. That is so slight that parallel spins are shown by convention. The gap depends on the order: in r²SCAN and on the same k-points, another state, with opposed spins and no net moment, has a gap that is 0.18 eV wider. The list leaves out further states, from 0.0 up."]}}